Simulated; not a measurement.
{"formula": "C4H4ClCuN2S", "space_group": "P-1", "property": "Bader charges", "method": {"name": "r²SCAN+rVV10, with Bader's analysis of the density", "program": "our DFT code", "known_error": "In our tests on over 100 crystals, our DFT code's and VASP's mean charges of an element differed by 0.01 e in the median, and by about 0.3 e at most, in perchlorates, where our DFT code's match a calculation with all the electrons."}, "notes": ["Sites are numbered by element in the order of the structure's list, and are given only where an element's atoms differ by 0.05 e or more.", "A Bader charge is not an oxidation state: in a salt it's usually smaller, and in an alloy it also counts how the atoms share the space.", "Our own script averages the atoms' charges, and gives any maximum of the density on a bond between two like atoms of a non-metal or metalloid to those atoms.", "The remaining notes are on the crystal's structure and ground state.", "r²SCAN binds monovalent Cu in halides too weakly against divalent Cu and the metal, by 0.3 to 0.5 eV for each Cu atom in our tests against measurement. So it makes the real CuCl, CuBr and CuI unstable, and halides with less Cu too stable.", "r²SCAN+rVV10 puts Cu's and Ag's filled d levels too high, so such a compound's gap is typically 0.6 to 1.1 eV too narrow, and can close."], "values": {"mean_charges_e": {"Cu": 0.62, "C": 0.46, "N": -1.32, "H": 0.24, "S": -0.08, "Cl": -0.71}, "charges_of_unlike_sites_e": {"C1": 0.74, "C2": 0.54, "C3": 0.05, "C4": 0.48, "C5": 0.83, "C6": 0.05, "C7": 0.48, "C8": 0.53, "N1": -1.29, "N2": -1.34, "N3": -1.28, "N4": -1.35, "H1": 0.15, "H2": 0.52, "H3": 0.13, "H4": 0.14, "H5": 0.52, "H6": 0.16, "H7": 0.16, "H8": 0.14, "S1": -0.04, "S2": -0.12}, "mean_basin_volumes_Å3": {"Cu": 14.3, "C": 9.1, "N": 13.1, "H": 4.7, "S": 24.3, "Cl": 32.4}}, "structure": {"cell": {"a": 7.234, "b": 7.334, "c": 12.867, "alpha": 84.63, "beta": 83.88, "gamma": 63.87}, "sites": [["Cu", "2i", 0.0514, 0.1835, 0.2546], ["Cu", "2i", 0.1659, 0.0036, 0.8425], ["C", "2i", 0.1046, 0.3911, 0.6842], ["C", "2i", 0.1567, 0.6198, 0.561], ["C", "2i", 0.2634, 0.4708, 0.4896], ["C", "2i", 0.2877, 0.2776, 0.5199], ["C", "2i", 0.2912, 0.9158, 0.0615], ["C", "2i", 0.3315, 0.4025, 0.9804], ["C", "2i", 0.4165, 0.3726, 0.8793], ["C", "2i", 0.4495, 0.2735, 0.0586], ["N", "2i", 0.0796, 0.5832, 0.6557], ["N", "2i", 0.2073, 0.2436, 0.6144], ["N", "2i", 0.3636, 0.8795, 0.9606], ["N", "2i", 0.3985, 0.7848, 0.1389], ["H", "2i", 0.1306, 0.7758, 0.5418], ["H", "2i", 0.2368, 0.0955, 0.6397], ["H", "2i", 0.18, 0.5225, 0.9989], ["H", "2i", 0.3243, 0.5053, 0.414], ["H", "2i", 0.3385, 0.8166, 0.2159], ["H", "2i", 0.3635, 0.1492, 0.4706], ["H", "2i", 0.347, 0.4702, 0.8121], ["H", "2i", 0.3956, 0.2945, 0.1407], ["S", "2i", 0.0136, 0.3363, 0.8041], ["S", "2i", 0.0678, 0.1279, 0.0912], ["Cl", "2i", 0.2523, 0.9214, 0.3641], ["Cl", "2i", 0.3723, 0.8024, 0.7062]], "relaxed_in": "r²SCAN+rVV10", "starting_structure": "a measured one from the Crystallography Open Database"}, "ground_state": {"method": "r²SCAN+rVV10", "program": "our DFT code", "energy_above_hull_meV_per_atom": 239, "magnetic_order": "none"}, "notes_on_the_results": {"notes": ["The remaining notes are on the crystal's structure and ground state.", "Its volume ends 5% smaller than in the measured structure from which it began. The calculation leaves out thermal and zero-point expansion."]}, "run_times": {"this_property": ["Our DFT code, r²SCAN+rVV10 single point with Bader charges (52 atoms, 75 k-points): 29 s on 16 vCPUs (AMD EPYC)."]}}